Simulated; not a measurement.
{"formula": "Eu4N2HBr", "space_group": "R-3m", "property": "Bader charges", "method": {"name": "r²SCAN, with Bader's analysis of the density", "program": "our DFT code", "known_error": "In our tests on over 100 crystals, our DFT code's and VASP's mean charges of an element differed by 0.01 e in the median, and by about 0.3 e at most, in perchlorates, where our DFT code's match a calculation with all the electrons."}, "notes": ["Sites are numbered by element in the order of the structure's list, and are given only where an element's atoms differ by 0.05 e or more.", "A Bader charge is not an oxidation state: in a salt it's usually smaller, and in an alloy it also counts how the atoms share the space.", "Our own script averages the atoms' charges, and gives any maximum of the density on a bond between two like atoms of a non-metal or metalloid to those atoms.", "Electrons between the atoms, as in an electride, count as an atom's unless the density has a maximum there.", "The remaining notes are on the crystal's structure and ground state.", "r²SCAN can make the volume of a compound of divalent Eu 5% too small.", "r²SCAN can choose the wrong magnetic order in a metal."], "caution": "The crystal's structure or ground state is in some doubt; see the notes after the results.", "structure": {"cell": {"a": 3.705, "c": 39.972}, "sites": [["Eu", "6c", 0, 0, 0.1082], ["Eu", "6c", 0, 0, 0.374], ["N", "6c", 0, 0, 0.2577], ["H", "3a", 0, 0, 0], ["Br", "3b", 0, 0, 0.5]], "relaxed_in": "r²SCAN", "starting_structure": "a calculated one, made by putting other elements into a structure from the Materials Project or the Crystallography Open Database and relaxing it with the learned potential PET-OMat"}, "values": {"mean_charges_e": {"Eu": 1.34, "N": -1.88, "H": -0.78, "Br": -0.82}, "charges_of_unlike_sites_e": {"Eu1": 1.38, "Eu2": 1.3}, "mean_basin_volumes_Å3": {"Eu": 20.3, "N": 17.2, "H": 12.1, "Br": 30.7}}, "ground_state": {"method": "r²SCAN", "program": "our DFT code", "energy_above_hull_meV_per_atom": 5, "magnetic_order": "ferromagnetic", "kind_of_order_is_decided_in_this_method": false}, "notes_on_the_results": {"notes": ["The remaining notes are on the crystal's structure and ground state.", "The magnetic order is undecided, since the lowest states are too close to rank with confidence.", "r²SCAN puts europium's filled 4f states too high, which often closes a gap, and then makes its magnetic order unreliable. In that functional the crystal's electrons nearly fill whole bands, so the real one may well be a semiconductor."]}, "run_times": {"this_property": ["Our DFT code, r²SCAN single point with Bader charges (8 atoms, 722 k-points, spin-polarised): 54 s on 16 vCPUs (Intel Xeon)."]}}